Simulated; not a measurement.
{"fragment": "CH2CHCH", "formula": "C3H4", "face": "η₂-CuAl(001)", "about": "Part of a network of reactions for the thermal atomic layer deposition of CuAl on itself. The slab was cut from the crystal at rev-vdW-DF2's lattice (a = 12.064, b = 4.085, c = 6.914 Å), and is 11.3 Å thick, with its lowest 70% of atoms held and Al and Cu outermost. That cell is monoclinic, with β = 124.9°. In rev-vdW-DF2 it had the lowest surface energy of 43 endings of 6 low-index faces that aren't polar, each in its smallest cell, at chemical potentials midway between those of the film's equilibria with its two neighbouring solids. In rev-vdW-DF2's tests of this slab with Cl, CO and an adatom, a finer k-mesh than the energies' moved an energy of adsorption by up to 0.02 eV (1.6%), a wider cell (where the site was the same) by 0.01 eV (1.1%), and more held layers by 0.05 eV (3.6%), where the percentages are of those energies' mean size. The film is taken to be this form of the crystal, though it may grow in another, or be amorphous.", "method": "Plane-wave PAW DFT. rev-vdW-DF2 made the structures and vibrations, from starts that learned potentials proposed, and r²SCAN+rVV10, optB88-vdW and RPBE are single points on those structures. optB88-vdW is close kin to rev-vdW-DF2, so their agreement shows little, and RPBE has no dispersion, so it binds large fragments too weakly. A star marks what is adsorbed. Each fragment is alone in its cell on a clean face, where a film that grows is crowded and rough. Energies are electronic, with no zero-point energy unless they say so. The slab is Al60Cu55, with its lowest 80 atoms held, in a cell of 1.23 nm² by 27.5 Å, with a dipole correction. Its k-mesh is 2×2 shifted for structures and 3×3 shifted for energies, which are extrapolated from a Gaussian smearing of 0.2 eV. Each energy had a search for lower electronic states. rev-vdW-DF2's also tested for a magnet, and the other methods have spin only where it found one. Free molecules and solids were relaxed in rev-vdW-DF2 too, in cells and meshes of their own, and each method has one cutoff for them and the slab. Atoms count as bonded within 1.22 times the sum of their covalent radii plus 0.1 Å, and hollows of different stacking aren't told apart. Wavenumbers are with the slab held still, so by the reduced mass the stretch of a bond to one of its atoms is too low, by up to about half where that atom is much the lighter.", "search": "The learned potential PET-MAD relaxed 112 starts, which were made by docking it at random sites. It then tried 64 changes to the lowest. Another learned potential relaxed 144 more starts. DFT relaxed 5 of the proposed structures.", "known_errors": ["Against 9 binding energies of H, O and small molecules on Ru, Rh and Ir, derived from measurements, the mean absolute error was 0.33 eV (29% of the mean size) in rev-vdW-DF2, 0.49 (43%) in r²SCAN+rVV10, 0.33 (29%) in optB88-vdW and 0.29 (25%) in RPBE. In rev-vdW-DF2, all of them were too strong. RPBE's error is mostly that of NH₃ and two alkanes, which it binds too weakly or not at all. In rev-vdW-DF2, 7 differences between them of over 0.2 eV (0.61 on average) were 25% off, and 100% had the right sign. So rev-vdW-DF2 missed our pass mark (0.2 eV and 25%, with differences under 50% off and 85% right in sign). Trends between faces are barely tested. No measured case had a halogen, a precursor or a large ligand, or was on Mo or a compound.", "A random 75 early fragments were searched again, about three times as hard and from another seed. In rev-vdW-DF2 that found a state over 0.1 eV lower (3% of a mean formation energy) in 6 of them, by at most 0.8 eV. The larger ones among them had had about 50 to 65 starts on PET-MAD, where later ones have 112."], "first_starts_that_became_something_else_on_PET-MAD": {"cyclo[CH2CHCH]*": 1}, "formation_energy_eV": {"reaction": "3 CH4(g) → CH2CHCH* + 4 H2(g)", "rev-vdW-DF2": 2.65, "r²SCAN+rVV10": 3.11, "optB88-vdW": 2.49, "RPBE": 3.52, "range": "1.03 eV, 35% of their mean size (0.62 eV without RPBE)", "signs": "agree"}, "in_rev-vdW-DF2": {"bonded": "C to 2 Al; C to 1 Al", "bonds_to_the_slab_Å": {"C1–Al(s)": [2.02, 2.4], "C5–Al(s)": [2.1]}, "own_bonds_Å": {"C1–H2": 1.1, "C1–C3": 1.39, "C3–H4": 1.1, "C3–C5": 1.44, "C5–H6": 1.1, "C5–H7": 1.1}, "bader_charge_e": -1.45, "bader_charges_e": {"C1": -0.93, "H2": 0.0, "C3": -0.02, "H4": 0.02, "C5": -0.54, "H6": 0.02, "H7": 0.01}, "work_function_eV": {"clean": 4.09, "with_it": 4.03}, "largest_move_of_a_slab_atom_Å": 0.51, "poses_and_their_eV_above_it_on_the_structures_mesh": [["C to 2 Al; C to 1 Al (×2)", 0.0], ["C to 2 Al; C to 1 Al", 0.0], ["C to 1 Al and 1 Cu; C to 1 Al", 0.26]], "structure_Å": "C1 0.00 0.00 1.74; H2 -0.74 0.66 2.23; C3 0.33 -1.15 2.45; H4 -0.36 -1.50 3.24; C5 1.48 -1.98 2.17; H6 2.40 -1.40 2.01; H7 1.64 -2.79 2.89; Al(s) 1.11 0.73 0.21; Al(s) -1.74 -0.71 0.24; Al(s) 1.42 -2.80 0.25"}, "run_times": ["a search for a fragment's poses with the learned potential PET-MAD (122 atoms): 734 s on 16 vCPUs (Intel Xeon).", "relaxations with a learned potential, and not DFT (122 atoms): 21 s on one shared H100.", "rev-vdW-DF2 relaxation of a slab, 6 runs (115 to 122 atoms): 77 to 222 s each on 16 vCPUs (AMD EPYC, Intel Xeon).", "rev-vdW-DF2 single point on a slab, with a search for lower electronic states, 4 runs (115 to 122 atoms): 61 to 696 s each on 16 vCPUs (AMD EPYC, Intel Xeon).", "r²SCAN+rVV10 single point on a slab, with a search for lower electronic states, 2 runs (115 to 122 atoms): 171 to 226 s each on 16 vCPUs (AMD EPYC).", "optB88-vdW single point on a slab, with a search for lower electronic states, 2 runs (115 to 122 atoms): 74 to 266 s each on 16 vCPUs (AMD EPYC, Intel Xeon).", "RPBE single point on a slab, with a search for lower electronic states, 2 runs (115 to 122 atoms): 43 to 167 s each on 16 vCPUs (AMD EPYC, Intel Xeon).", "rev-vdW-DF2 force constants of an adsorbate by finite differences in the DFT code, 2 runs (122 atoms): 370 to 433 s each on 16 vCPUs (AMD EPYC)."]}